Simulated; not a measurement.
{"formula": "CsLiPuTe3", "space_group": "Cmcm", "property": "Bader charges", "method": {"name": "r²SCAN+rVV10, with Bader's analysis of the density", "program": "our DFT code", "known_error": "In our tests on over 100 crystals, our DFT code's and VASP's mean charges of an element differed by 0.01 e in the median, and by about 0.3 e at most, in perchlorates, where our DFT code's match a calculation with all the electrons."}, "notes": ["Sites are numbered by element in the order of the structure's list, and are given only where an element's atoms differ by 0.05 e or more.", "A Bader charge is not an oxidation state: in a salt it's usually smaller, and in an alloy it also counts how the atoms share the space.", "Our own script averages the atoms' charges, and gives any maximum of the density on a bond between two like atoms of a non-metal or metalloid to those atoms.", "The values leave out spin–orbit coupling.", "The remaining notes are on the crystal's structure and ground state.", "A partly filled 5f shell has several states in r²SCAN, and a calculation can end in one that is up to 0.1 eV per atom above the lowest, with another gap and another ranking of the magnetic orders.", "The ground state's band edges weren't searched for again with spin–orbit coupling, so its gap with that may be too wide. The ground state's two gaps alone don't show whether spin–orbit coupling has inverted the bands.", "r²SCAN+rVV10 can choose the wrong magnetic order, or give one to a crystal that really has none."], "caution": "The crystal's structure or ground state is in some doubt; see the notes after the results.", "values": {"mean_charges_e": {"Cs": 0.78, "Li": 0.87, "Pu": 1.63, "Te": -1.09}, "charges_of_unlike_sites_e": {"Te1": -1.15, "Te2": -1.06}, "mean_basin_volumes_Å3": {"Cs": 39.3, "Li": 3.9, "Pu": 22.2, "Te": 50.0}}, "structure": {"cell": {"a": 4.568, "b": 16.092, "c": 11.713}, "sites": [["Cs", "4c", 0, 0.2559, 0.25], ["Li", "4c", 0, 0.5399, 0.25], ["Pu", "4a", 0, 0, 0], ["Te", "4c", 0, 0.9453, 0.25], ["Te", "8f", 0, 0.377, 0.5455]], "relaxed_in": "r²SCAN+rVV10", "starting_structure": "a calculated one from the Open Quantum Materials Database"}, "ground_state": {"method": "r²SCAN+rVV10", "program": "our DFT code", "energy_above_hull_meV_per_atom": 33, "magnetic_order": "antiferromagnetic"}, "notes_on_the_results": {"notes": ["The remaining notes are on the crystal's structure and ground state.", "The ground state's moments on plutonium are the spins alone, without the orbital moments that spin–orbit coupling brings. The real moments on plutonium, and their order, may be quite different, or they may vanish.", "In r²SCAN+rVV10, a gap as narrow as this crystal's is often half the real one, or less."]}, "run_times": {"this_property": ["Our DFT code, r²SCAN+rVV10 single point with Bader charges (24 atoms, 48 k-points, spin-polarised): 5.2 min on 16 vCPUs (Intel Xeon)."]}}